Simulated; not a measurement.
{"formula": "SrCd2MnF8", "space_group": "I-4", "property": "magnetic ground state among collinear orders", "method": {"name": "r²SCAN+U (U = 1.7 eV on Mn)", "program": "dft", "known_error": "On oxides and halides with a U in our tests, it told rightly whether a magnet has a net moment or is an antiferromagnet in 158 of 184, missed measured ordered moments by 0.3 μB on average, and gave an order to 10 of 11 that really have none. Its competing phases and elements may have used any of our builds. Put on one zero, their energies agreed within 0.13 meV per atom in nine of ten, but about one magnetic run in fifty ended in another state."}, "notes": ["The moments are spins alone, and a site's is that within a sphere whose radius is about 0.4 of its atom's shortest bond.", "In our tests on five chlorides and bromides, the gap in r²SCAN with a U was up to 1.5 eV too narrow. We have tested no fluoride, whose gap may be several eV too narrow."], "caution": "Some of these results are doubtful; see the notes after them.", "values": {"magnetic_order": "ferromagnetic", "kind_of_order_is_decided_in_this_method": false, "net_moment_μB_per_formula_unit": 5.0, "magnetisation_T": 0.36, "site_moments_μB": {"Mn": 4.26}, "list_of_orders": [{"order": "spins opposed in all of the Mn–Mn pairs at 5.47 Å and half at 6.71 Å", "energy_meV_per_magnetic_atom": -0.2}, {"order": "spins opposed in half of the Mn–Mn pairs at 5.47 Å and half at 6.71 Å", "energy_meV_per_magnetic_atom": -0.1}, {"order": "parallel spins", "energy_meV_per_magnetic_atom": 0}, {"order": "spins opposed in none of the Mn–Mn pairs at 5.47 Å and all at 6.71 Å", "energy_meV_per_magnetic_atom": 0.0}]}, "structure": {"cell": {"a": 5.472, "c": 10.961}, "sites": [["Sr", "2a", 0, 0, 0], ["Cd", "2b", 0, 0, 0.5], ["Cd", "2c", 0, 0.5, 0.25], ["Mn", "2d", 0, 0.5, 0.75], ["F", "8g", 0.2117, 0.2609, 0.3818], ["F", "8g", 0.2237, 0.7229, 0.8593]], "relaxed_in": "r²SCAN+U (U = 1.7 eV on Mn)", "starting_structure": "a calculated one from the Alexandria database"}, "ground_state": {"method": "r²SCAN+U", "program": "dft", "energy_above_hull_meV_per_atom": 31}, "notes_on_the_results": {"notes": ["By their coarse meshes of k-points, the list's energies can be several meV off.", "The lowest orders that were compared lie within 1 meV per magnetic atom of each other, so in this method the crystal would order only below about 10 K, if at all, unless other pairs of spins couple more strongly.", "The magnetic order is undecided, since the lowest states are too close to rank with confidence. One of them has opposed spins and no net moment, and the values are for another.", "No state is clearly lower than this one, of those found from four collinear starts. The list's distances and energies, per Mn, are from rougher runs with fewer k-points, on the structure relaxed from parallel spins. With the full k-points, and relaxed only where that promised a gain, the best other state lies 0.2 meV per Mn lower. That is so slight that parallel spins are shown by convention. The gap depends on the order: in r²SCAN+U and on the same k-points, another state, with opposed spins and no net moment, has a gap that is 0.17 eV wider."]}}